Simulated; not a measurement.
{"property": "capture of carriers at a defect's level", "host": "wurtzite ZnO", "formula": "ZnO", "space_group": "P6_3mc", "defect": "Tc on a site of Zn", "symbol": "Tc_Zn", "level": "(+2/+1)", "method": "Every value is calculated by DFT, and not measured, in our plane-wave PAW DFT code. Each is under its method's name: the screened hybrid HSE06; DD-r²SCAN, which is r²SCAN with a share of 1/ε∞ = 0.229 of unscreened exact exchange; the middle-range hybrid HISS; or plain r²SCAN, whose gap is too narrow. The cell has 140 sites, on r²SCAN's lattice, with one mean-value k-point and smooth cutoffs centred on 510 eV (HSE06 and HISS) and 540 eV (DD-r²SCAN and r²SCAN). Each charge's start came from a search of many sites, shapes and spins in r²SCAN and HSE06. HSE06 relaxed those starts. To find two states that a downhill path joins, one charge's structure is then given the other charge and relaxed. Each method relaxed both states at those spins, and followed each along the line through the minima, with closed shells kept unpolarised. Lower electronic states were searched for at both minima's structures, and not at the other points. The points take a looser SCF tolerance than the default, which moved a test's energy by under 0.2 meV. Where the carrier leaves its orbital on the defect, the difference of the two curves is extended as a straight line. Levels have Kumagai and Oba's correction (Phys. Rev. B 89, 195205), and count from that method's own band edges. The ions beyond the cell are added, as a second vibration that a point charge displaces, to the relaxation energies, Huang–Rhys factors, light, barriers and cross-sections. Cross-sections follow Alkauskas, Yan and Van de Walle (Phys. Rev. B 90, 075202), on each method's anharmonic curves. All take HSE06's electron–phonon coupling with the bands within 26 meV of the edge, uncorrected for the cell's charge, and a point charge's Sommerfeld factor at HSE06's harmonic mean mass. That analysis is by our own code. There is no spin–orbit coupling, dispersion term, vibrational entropy or narrowing of the gap by vibrations.", "lab_check": {"result": "This kind missed most of the marks that were set before it was compared with measurements. Only its levels passed. The figures are HSE06's, mostly for Si, Ge and GaN, and no gate oxide or silicon nitride was checked.", "levels": "Passed in HSE06 and DD-r²SCAN, and missed in the other two. 55 of 57 were found, and missed by 0.13 eV on average (10% of the gap), and by up to 0.67. DD-r²SCAN's missed by 0.13, HISS's by 0.18 and r²SCAN's by 0.28. Differences within a host missed by 0.14 eV, which is 90% of their mean size, though those over 0.2 eV had the right sign in 93% of pairs. The only three in oxides (Ga₂O₃ and ZnO) were all about 0.4 eV too shallow (34 to 71% of their depth). HSE06's gaps of GaN and AlN are 8% too narrow, and the other hybrids' 5 to 16% too wide. Oxides' gaps may be further off.", "relaxation_energies": "Missed. 20 were too large by 0.17 eV on average (53% of the measured mean), as an offset and not a factor, and the other hybrids' were larger still. In GaN about 0.07 eV of that comes from how the measured ones are defined. Changes within a host were good to 28%, and those over 0.1 eV had the right sign in 96% of pairs. Ten phonon energies were 37% too low, largely as they leave out the ions beyond the cell.", "light": "Missed. All 16 energies were too low, by 0.45 eV on average (17%; DD-r²SCAN's missed by 12% and HISS's by 11%) and by up to 1.3 in ZnO, though changes over 0.2 eV within a host all had the right sign. Ten widths in GaN were within 11% on average, but their order was unreliable.", "cross_sections": "Missed badly. 30 of 44 got a value. The 16 that release under three times their relaxation energy were off by a median factor of 10, and by up to 10⁵. The other 14 were off by a median factor of about 6,000, and by up to 10¹⁰ or more, nearly all too low, as were all 7 at attractive centres.", "barriers": "Missed. The cross-sections' own had a value for only 11, which missed by 0.02 eV on average, or as much as their size. Of the 16 classical barriers on the curves, 8 were under 0.1 eV, and the rest were 0.12 to 2.3 eV. So a high barrier or a small cross-section here doesn't show that the real capture is slow."}, "known_error": "A random sample, of 69 levels of 25 defects, was repeated in HSE06 in a cell about twice as large, at one k-point. In gaps over 2 eV the levels moved by 0.3% of the gap on average, the relaxation energies by 1.5% of their mean and the barriers by 5% of theirs. In narrower gaps those were 1.3%, 7% and 27%, the last mostly in a few cases. Cross-sections typically moved under twofold, but at worst by over 10⁵ (in Ge). By the later, fuller set of those repeats, about one in nine distances between the minima, and one in seven Huang–Rhys factors, moved by 10% or more. Searching 26 crossings in all coordinates changed their barriers by about 20% of their mean, and lowered 5 by over 0.1 eV. In a small cell, VASP's HSE06 repeated 172 sums of the two relaxation energies to 0.3% of their mean in the wider gaps, and to 0.5% in the narrower. In one more it ended in another electronic state, and was 55% higher. A barrier that rests on an extended curve is rough. Searching 47 defects again, with three times the random moves, found a state that was over 0.1 eV lower at 5 of their 154 stable charges (3%), all in oxides.", "definitions": "Q is the mass-weighted distance along the straight line from the higher charge's minimum (x = 0) to the lower's (x = 1). A charge's relaxation energy is its energy at the other's structure above its own minimum. Its phonon energy is from the cell's curvature along Q about that minimum, and its Huang–Rhys factor counts the phonons in its relaxation. A barrier on the curves is the least classical energy at which the two states meet, with the carrier at its band's edge. Tunnelling or a crossing off the line can make a real activation energy far lower, and a repulsive centre's field adds to it. Marcus's is (released − λ)²/4λ, for the mean relaxation energy λ, where the two are within twofold. A capture is inverted if it releases more than the final charge's relaxation energy. Light's energies are vertical ones, between the level and that band's edge. They're given where they lie in the gap and both charges keep the carrier on the defect, and don't show that it glows. A width is at half height, for a Gaussian. It takes one vibration along the line for all those in the cell, and so is narrower than they would give wherever soft and stiff ones both take part. A cross-section is for direct capture by many phonons alone, into one final structure, and is the coefficient over √(3kT/m), with the density-of-states mass. It leaves out capture through excited or hydrogen-like states, other vibrations, Auger capture and light, so a real one can be far larger. The carrier is taken to be in its band, though many oxides trap holes by themselves. A host's atom between the sites, with an empty site beside it, has sometimes just swung aside by about 1 Å, with its bonds whole. A small v is a vacancy.", "notes_with_values_in_HSE06_unless_they_name_another_method": ["Some of these results are doubtful; see the notes after them."], "band_gap_eV": {"HSE06": 2.54, "DD-r²SCAN": 3.35, "HISS": 3.46, "r²SCAN": 1.26}, "level_above_valence_band_eV": {"HSE06": 1.91, "DD-r²SCAN": 2.18, "HISS": 2.15, "r²SCAN": 1.15}, "distance_between_the_minima_u½Å": {"HSE06": 2.71, "DD-r²SCAN": 2.46, "HISS": 2.73, "r²SCAN": 3.09}, "longest_move_of_an_atom_Å": {"HSE06": 0.23, "DD-r²SCAN": 0.22, "HISS": 0.26, "r²SCAN": 0.23}, "part_of_each_relaxation_energy_from_ions_beyond_the_cell_eV": 0.21, "states": [{"charge": 2, "net_spin_μB": 3, "structure_in_HSE06": "One Tc lies 0.35 Å from a 4-fold site of Zn, with 5 O at 1.94 to 2.08 Å. Of the host's other atoms, these have drawn apart: Zn–O from 1.98 to 3.24 Å.", "relaxation_energy_eV": {"HSE06": 1.15, "DD-r²SCAN": 1.19, "HISS": 1.29, "r²SCAN": 0.99}, "phonon_energy_meV": {"HSE06": 36, "DD-r²SCAN": 40, "HISS": 37, "r²SCAN": 29}, "Huang_Rhys_factor": {"HSE06": 29.0, "DD-r²SCAN": 27.0, "HISS": 33.0, "r²SCAN": 30.0}}, {"charge": 1, "net_spin_μB": 4, "structure_in_HSE06": "One Tc lies 0.35 Å from a 4-fold site of Zn, with 5 O at 2.05 to 2.19 Å. Of the host's other atoms, these have drawn apart: Zn–O from 1.98 to 3.21 Å.", "relaxation_is_a_rough_one_from_an_extended_curve_in": "HSE06 and r²SCAN", "relaxation_energy_eV": {"HSE06": 1.19, "DD-r²SCAN": 1.24, "HISS": 1.36, "r²SCAN": 0.88}, "phonon_energy_meV": {"HSE06": 33, "DD-r²SCAN": 37, "HISS": 35, "r²SCAN": 26}, "Huang_Rhys_factor": {"HSE06": 33.0, "DD-r²SCAN": 31.0, "HISS": 35.0, "r²SCAN": 29.0}}], "electron_capture": {"reaction": "Tc_Zn(+2) + e⁻ → Tc_Zn(+1)", "centre": "attractive", "energy_released_eV": {"HSE06": 0.63, "DD-r²SCAN": 1.17, "HISS": 1.31, "r²SCAN": 0.11}, "barrier_rests_on_an_extended_curve_in": "HSE06 and r²SCAN", "barrier_on_the_curves_eV": {"HSE06": 0.07, "DD-r²SCAN": 0.0, "HISS": 0.0}, "Marcus's_barrier_eV": {"HSE06": 0.06, "DD-r²SCAN": 0.0, "HISS": 0.0, "r²SCAN": 0.18}, "absorbed_light_that_frees_the_carrier_eV": {"HSE06": 1.78, "DD-r²SCAN": 2.36, "HISS": 2.61, "r²SCAN": 1.1}, "doubts_on_the_cross_section": "A value over 1.7e-13 cm² passes what s-wave scattering allows at 300 K, so it only shows that the capture is very fast.", "direct_multiphonon_cross_section_at_300_K_cm²": {"HSE06": 2e-14, "DD-r²SCAN": 2.5e-13, "HISS": 2.9e-13, "r²SCAN": 2e-16}, "its_range_among_the_hybrids_in_decades": 1.2, "in_HSE06": {"coupling_eV_per_u½Å": 0.049, "coupling_taken_at": "Tc_Zn(+1)", "Sommerfeld_factor_at_300_K": 18.0, "coefficient_at_300_K_cm³_per_s": 4.8e-07, "cross_section_cm²": {"150 K": 1.6e-14, "450 K": 2.2e-14}, "its_activation_energy_near_300_K_eV": 0.01}}, "hole_capture": {"reaction": "Tc_Zn(+1) + h⁺ → Tc_Zn(+2)", "centre": "repulsive", "energy_released_eV": {"HSE06": 1.91, "DD-r²SCAN": 2.18, "HISS": 2.15, "r²SCAN": 1.15}, "barrier_rests_on_an_extended_curve_in": "DD-r²SCAN and HISS", "barrier_on_the_curves_eV": {"r²SCAN": 0.01}, "Marcus's_barrier_eV": {"HSE06": 0.12, "DD-r²SCAN": 0.19, "HISS": 0.13, "r²SCAN": 0.01}, "emitted_light_eV": {"HSE06": 0.76, "DD-r²SCAN": 0.99, "HISS": 0.85, "r²SCAN": 0.16}, "its_width_at_0_K_eV": {"HSE06": 0.47, "DD-r²SCAN": 0.49}, "direct_multiphonon_cross_section_at_300_K_cm²": {"HSE06": 2.1e-20, "DD-r²SCAN": 2e-21, "HISS": 3.1e-20}, "its_range_among_the_hybrids_in_decades": 1.2, "in_HSE06": {"coupling_eV_per_u½Å": 0.026, "coupling_taken_at": "Tc_Zn(+1)", "Sommerfeld_factor_at_300_K": 0.0015, "coefficient_at_300_K_cm³_per_s": 1.9e-13, "cross_section_cm²": {"150 K": 7.5e-22, "450 K": 1.4e-19}, "its_activation_energy_near_300_K_eV": 0.13}}, "agreement_between_methods": {"the_level_lies": {"in the gap's upper half": "HSE06, DD-r²SCAN, HISS and r²SCAN"}, "the_lower_barrier_on_the_curves_is": {"the electron's": "HSE06, DD-r²SCAN and HISS", "the hole's": "r²SCAN"}, "the_electron's_capture_is": {"not inverted": "HSE06, DD-r²SCAN, HISS and r²SCAN"}, "the_hole's_capture_is": {"inverted": "HSE06, DD-r²SCAN, HISS and r²SCAN"}, "range_of_λ_among_the_hybrids_as_percent_of_its_mean": 12}, "atoms_in_HSE06": {"orbital_that_takes_the_carrier": "By Löwdin's projections at x = 0.5 and one k-point, which can make like atoms differ, it has 60% on Tc1 (mostly d), 17% on O1 (mostly p), 9% on O3 (mostly p) and 6% on O2 (mostly p), and 1% on the half of the atoms that is furthest from the defect.", "bonds_and_near_distances_that_change_most_Å_from_+2_to_+1": ["O1–Tc1 1.941 → 2.189", "O1–Zn3 2.081 → 1.948", "Zn1–O1 2.098 → 1.984", "O2–Tc1 1.943 → 2.050", "O3–Tc1 1.947 → 2.049", "Zn2–O3 2.077 → 1.979"], "columns": "atom | place at x = 0, in Å from the defect's middle | move to x = 1, in Å | moments at x = 0 and 1, in μB | Bader charges likewise", "nearest_atoms": ["Tc1 | 0.00 0.00 0.00 | -0.03 -0.12 0.02 | 2.34 3.22 | 2.08 1.75", "O1 | 1.77 0.78 -0.19 | 0.09 0.19 -0.04 | 0.12 0.14 | -1.20 -1.30", "O2 | -1.66 0.98 -0.20 | -0.01 0.08 -0.03 | 0.12 0.14 | -1.24 -1.28", "O3 | 0.23 -1.92 -0.20 | -0.06 -0.22 -0.04 | 0.12 0.14 | -1.20 -1.28", "O4 | 0.04 -0.02 2.02 | 0.01 -0.05 0.05 | 0.10 0.09 | -1.25 -1.27", "O5 | 0.03 -0.01 -2.08 | 0.02 -0.06 0.01 | 0.03 0.04 | -1.27 -1.29", "Zn1 | 1.78 0.91 -2.29 | 0.00 0.02 0.07 | 0.01 0.01 | 1.31 1.31", "Zn2 | -1.53 -2.88 0.36 | -0.02 -0.04 0.00 | 0.01 0.02 | 1.31 1.31", "Zn3 | 1.73 2.79 0.36 | 0.01 0.04 0.00 | 0.01 0.01 | 1.31 1.31"]}, "curves_in_HSE06": {"columns": "x | Q in u½Å | the cell's energy in eV above its own minimum, of Tc_Zn(+2) | of Tc_Zn(+1). Brackets mark a point that the curve leaves out, as one charge's electrons are changing their state there or before it, and a dash one that wasn't obtained.", "points": ["-1.38 | -3.73 | 2.579 | (3.366)", "-1.03 | -2.79 | 1.412 | (2.141)", "-0.70 | -1.89 | 0.618 | (1.343)", "-0.36 | -0.98 | 0.159 | (0.888)", "0.00 | 0.00 | 0.000 | (0.732)", "0.25 | 0.68 | 0.068 | 0.551", "0.50 | 1.36 | 0.261 | 0.245", "0.75 | 2.03 | 0.559 | 0.061", "1.00 | 2.71 | 0.946 | 0.000", "1.38 | 3.74 | 1.671 | 0.133", "1.81 | 4.90 | (2.687) | 0.587", "2.26 | 6.13 | (3.756) | 1.384", "2.76 | 7.48 | – | 2.584"]}, "host_crystal": {"primitive_cell_Å": ["3.2354 0.0000 0.0000", "-1.6177 2.8020 0.0000", "0.0000 0.0000 5.2115"], "supercell_matrix": [[2, 4, -1], [1, -3, -1], [-4, -3, -1]], "nearest_image_Å": 12.4, "means_over_directions_in_r²SCAN": {"optical_permittivity": 4.36, "static_permittivity": 9.08, "mean_longitudinal_optical_phonon_meV": 70}, "masses_of_one_band_and_valley_in_HSE06": {"electron": {"density_of_states": 0.25, "harmonic_mean": 0.25}, "hole": {"density_of_states": 1.7, "harmonic_mean": 0.7}}}, "notes_on_the_results": {"notes_with_values_in_HSE06_unless_they_name_another_method": ["This Tc_Zn(+2) lies 0.06 eV above the lowest that was found at that charge, which has a net spin of 1 μB against this one's 3. The level between the two charges' lowest states is at 1.98 eV from the valence band's edge.", "One carrier changes the net spin by only 1 μB, so no single capture joins the two charges' lowest states.", "In HISS the carrier changes its orbital on the defect between the minima. The curves keep to one orbital, so barriers beyond that change are less sure."]}, "run_times": ["HSE06 relaxation and search for lower electronic states in our DFT code, 4 runs (140 atoms): 26 to 81 s each on one H100.", "HSE06 in our DFT code: both charges' relaxations, the points of both curves, and the searches for lower electronic states (140 atoms): 246 s on one H100.", "HSE06 relaxation of the perfect supercell, and band edges in the primitive cell, in our DFT code (140 atoms): 13 s on one H200.", "HSE06 electron–phonon couplings with the band edges in our DFT code (140 atoms): 78 s on one H100.", "DD-r²SCAN in our DFT code: both charges' relaxations, the points of both curves, and the searches for lower electronic states (140 atoms): 297 s on one H100.", "DD-r²SCAN relaxation of the perfect supercell, and band edges in the primitive cell, in our DFT code (140 atoms): 17 s on one H200.", "HISS in our DFT code: both charges' relaxations, the points of both curves, and the searches for lower electronic states (140 atoms): 295 s on one H100.", "HISS relaxation of the perfect supercell, and band edges in the primitive cell, in our DFT code (140 atoms): 26 s on one H200.", "r²SCAN in our DFT code: both charges' relaxations, the points of both curves, and the searches for lower electronic states (140 atoms): 1,115 s on 32 vCPUs (AMD EPYC 9755).", "r²SCAN relaxation of the perfect supercell, and band edges in the primitive cell, in our DFT code (140 atoms): 12 s on 32 vCPUs (AMD EPYC)."]}